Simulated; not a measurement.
{"material": "amorphous SiO₂/largely crystalline HfO₂ with an oxide layer of 75% Zr and 25% Ge", "family": "dipole layers between amorphous silica and largely crystalline hafnia", "design": {"dopant": "Zr", "codopant": "Ge", "share": 25}, "added_cations_1e14_per_cm2": {"Ge": 1.81, "Zr": 5.44}, "method": "Learned potentials made this structure. NEP89 quenched the two films, and PET-MAD relaxed them, and then, with every mass set to 25 u, melted the middle of the stack at 5000 K, held it at 3200 K for 4.5 ps, cooled it to 1400 K in 9 ps and then to 100 K, and relaxed it. r²SCAN at 500 eV (PAW, Γ point, dipole correction) then relaxed it for up to 12 steps, towards 0.12 eV/Å. Atoms tagged 0 stayed where the potentials put them, and those tagged 2 moved as one body. The undoped stacks' and crystalline oxides' values were calculated beforehand in the DFT code, with the same PAW files. A threshold shift is the vacuum step of a blank, which is the same stack with a layer of HfO₂, less this stack's.", "check_against_measurements": "This method missed its check: for six elements, differences between mean shifts were 0.32 V off, where 0.25 was allowed and predicting no change gives 0.44. That supports a large change's direction, and not its size. The other quantities are unchecked. No measured shift was compared for Ge. No measured shift was compared for Zr.", "limits": "There is no silicon channel, gate metal or fixed charge, and the layer was put at the interface by hand. The potentials have no explicit long-range electrostatics. PET-MAD's energies favour large dipoles more than r²SCAN's do, so it probably exaggerates differences between layers. The slab's free faces can set its gap. The melt's height is fixed by an assumed volume for each oxide, which the added thickness mostly repeats.", "note": "This is one small glass. Its step scatters from glass to glass by 0.6 to 1.2 V, depending on the layer, so only the mean of many is a prediction. A state's shares are as the DFT code divides it among the atoms, and another division would give other shares.", "zero_of_the_shifts": "The blank only adds HfO₂ to HfO₂, which should shift nothing, yet its vacuum step lies 0.26 ± 0.05 V from that of the stack with no layer, for an unknown cause. So the zero of these shifts is unsure by about that much, and those from the blank were mostly more negative than the measured ones. This layer's mean shift is negative from the blank and positive from the stack with no layer, so the calculation doesn't show which way it moves a threshold.", "threshold_shift_of_all_cells_V": {"mean": -0.097, "standard_error": 0.07, "cells": 127, "mean_from_the_stack_with_no_layer": 0.168}, "r2SCAN": {"vacuum_step_hafnia_less_silica_eV": -0.915, "slab_gap_eV": 4.036, "highest_filled_state_shares": {"O": 0.95, "Si": 0.0, "Hf": 0.05, "Zr": 0.0, "Ge": 0.0}, "lowest_empty_state_shares": {"O": 0.41, "Si": 0.01, "Hf": 0.14, "Zr": 0.37, "Ge": 0.06}, "threshold_shift_V": -0.862, "largest_force_left_eV_per_angstrom": 0.098, "dopants": {"Ge": {"effective_coordination_number": 3.99, "oxygen_bond_angstrom": 1.773, "share_of_its_oxygens_on_Si": 0.0, "share_of_its_oxygens_on_Hf": 0.57}, "Zr": {"effective_coordination_number": 4.71, "oxygen_bond_angstrom": 2.042, "share_of_its_oxygens_on_Si": 0.31, "share_of_its_oxygens_on_Hf": 0.58}}, "Si_O_Si_bridges": 43, "oxygens_on_one_Si": 10, "O_O_bonds": 0}, "structure_from_the_learned_potentials": {"cell_angstrom": [10.5, 10.5, 30.0], "elements": "O O Si O Si Si Si O O O O Si O O O O O O O Si O Si O Si O Si Si O O Si O Si O O O O O Si O O Si O Si Si O O Si O O O O Si Si O O O Si O Si O O O O O O O O Si O Si Si O O O O O Hf O O Hf Hf Hf O O Hf O O O O O Hf O O Hf Hf Hf Hf O O O O O Hf O Hf O O O Hf O O O O O O O Hf Hf Hf Hf Hf O Hf Hf O O O O O O Hf O O Hf O O O Hf O O Hf O O O O O O Zr O Zr O Zr Zr O O O O O Ge Zr O O Ge O O O O Zr", "tags": "101011100100100101101010100100100100001110111010000001001110011101100010112121111111211222211212121111211221211222221111112121111111211112211111111111111111111111111111", "positions_angstrom": [[3.707, 1.241, 10.146], [4.858, 1.587, 7.832], [5.094, 7.009, 9.711], [4.294, 5.002, 6.91], [0.082, 2.279, 11.804], [3.032, 1.185, 11.617], [3.459, 6.326, 12.207], [9.667, 4.363, 6.315], [8.791, 8.791, 8.458], [1.558, 1.819, 11.355], [9.619, 6.216, 7.978], [8.195, 3.984, 6.936], [4.291, 6.2, 10.839], [8.882, 0.385, 5.363], [7.023, 5.058, 6.579], [9.707, 2.965, 10.64], [2.601, 3.229, 6.099], [0.356, 9.306, 11.761], [7.024, 3.13, 10.8], [2.325, 1.642, 6.2], [2.762, 4.856, 12.423], [7.65, 1.052, 6.209], [2.385, 7.575, 12.196], [9.894, 7.629, 8.714], [2.857, 10.147, 12.103], [5.708, 5.776, 7.167], [1.197, 8.036, 6.439], [0.504, 5.334, 11.446], [0.794, 8.129, 8.036], [0.125, 5.529, 6.884], [6.0, 8.161, 10.488], [8.999, 10.402, 8.464], [2.305, 1.253, 7.803], [7.454, 7.939, 18.151], [0.942, 1.291, 5.457], [7.701, 0.554, 7.761], [5.988, 5.991, 8.755], [3.509, 1.893, 8.709], [6.256, 0.293, 11.09], [9.272, 6.7, 12.76], [8.585, 6.057, 14.071], [0.524, 9.231, 5.586], [6.526, 9.276, 11.592], [1.75, 9.034, 12.545], [9.379, 9.064, 16.061], [8.339, 3.732, 8.532], [1.187, 4.767, 12.799], [3.242, 3.494, 8.719], [4.696, 9.592, 7.275], [5.389, 7.23, 6.506], [7.774, 2.646, 6.156], [4.857, 0.524, 6.574], [4.173, 8.086, 7.183], [8.465, 5.28, 10.675], [3.883, 7.493, 8.677], [3.593, 0.827, 5.59], [8.358, 3.755, 10.142], [4.457, 0.786, 15.225], [9.649, 6.18, 11.286], [1.544, 5.079, 7.544], [6.196, 0.616, 5.676], [9.731, 1.015, 12.414], [2.294, 2.492, 15.009], [9.94, 7.403, 10.293], [0.556, 6.672, 5.818], [9.327, 0.245, 10.011], [8.389, 4.469, 13.975], [10.387, 0.167, 5.943], [2.803, 8.039, 6.322], [2.924, 4.26, 7.314], [9.486, 10.134, 11.513], [10.269, 0.291, 7.554], [4.935, 2.757, 21.394], [8.369, 0.928, 21.805], [5.971, 4.512, 22.813], [4.171, 7.955, 15.747], [1.696, 6.258, 23.79], [4.89, 6.267, 21.313], [7.262, 6.986, 14.302], [3.136, 8.127, 17.718], [9.094, 4.44, 19.924], [0.918, 5.803, 16.062], [10.469, 1.214, 15.801], [8.408, 8.057, 21.799], [9.382, 1.01, 23.568], [8.033, 0.924, 18.128], [7.579, 2.791, 20.191], [5.97, 1.012, 22.82], [8.168, 2.76, 23.914], [3.026, 8.01, 23.751], [6.859, 6.264, 22.195], [5.587, 1.259, 18.5], [3.044, 5.249, 16.009], [1.697, 9.756, 23.793], [3.886, 8.07, 21.899], [6.86, 2.761, 22.195], [1.373, 2.594, 20.069], [8.166, 6.254, 23.91], [7.353, 6.32, 20.209], [2.988, 4.471, 19.961], [4.177, 2.724, 16.951], [4.57, 9.523, 18.122], [9.383, 4.51, 23.555], [9.823, 9.549, 19.272], [6.972, 2.765, 18.193], [3.022, 1.008, 23.741], [10.445, 2.752, 22.851], [4.499, 6.569, 13.406], [6.86, 9.762, 22.198], [8.369, 4.552, 21.824], [2.419, 6.307, 21.888], [8.165, 9.756, 23.92], [10.444, 6.258, 22.854], [10.444, 9.756, 22.863], [5.969, 8.012, 22.822], [0.657, 4.505, 24.627], [3.982, 4.483, 21.904], [3.917, 0.958, 21.884], [6.599, 10.018, 18.23], [1.496, 6.073, 20.009], [6.324, 5.949, 18.479], [0.509, 4.379, 20.673], [9.382, 8.01, 23.563], [8.756, 8.04, 19.8], [3.024, 4.512, 23.739], [10.005, 6.467, 19.623], [3.126, 1.294, 19.877], [2.577, 9.731, 21.988], [4.111, 1.93, 12.578], [2.591, 7.782, 19.63], [5.083, 9.462, 14.842], [4.942, 9.744, 21.293], [0.656, 1.01, 24.637], [9.19, 0.871, 19.898], [9.911, 2.718, 19.146], [6.614, 9.465, 16.103], [0.016, 3.879, 16.087], [1.696, 2.757, 23.788], [0.655, 8.004, 24.635], [7.312, 9.718, 20.116], [3.619, 0.956, 18.038], [2.252, 10.126, 17.219], [7.954, 4.664, 18.254], [2.452, 2.757, 21.918], [1.888, 2.483, 17.891], [6.423, 6.156, 16.482], [9.405, 6.396, 15.502], [8.672, 2.701, 14.83], [1.382, 7.735, 16.617], [7.879, 7.789, 16.084], [7.481, 2.812, 16.262], [6.136, 1.959, 12.098], [0.715, 9.646, 15.903], [1.566, 5.427, 18.057], [0.393, 3.322, 13.034], [5.772, 9.182, 13.036], [7.338, 1.819, 13.622], [5.448, 4.152, 18.641], [1.062, 2.502, 16.287], [3.475, 4.473, 17.963], [1.478, 9.273, 14.128], [8.162, 9.259, 11.855], [4.05, 2.516, 15.161], [4.988, 3.85, 14.576], [0.487, 1.036, 20.705], [4.325, 6.412, 18.078], [1.03, 5.652, 14.113], [4.824, 5.861, 15.184]]}, "structure_after_r2SCAN": {"cell_angstrom": [10.5, 10.5, 30.0], "elements": "O O Si O Si Si Si O O O O Si O O O O O O O Si O Si O Si O Si Si O O Si O Si O O O O O Si O O Si O Si Si O O Si O O O O Si Si O O O Si O Si O O O O O O O O Si O Si Si O O O O O Hf O O Hf Hf Hf O O Hf O O O O O Hf O O Hf Hf Hf Hf O O O O O Hf O Hf O O O Hf O O O O O O O Hf Hf Hf Hf Hf O Hf Hf O O O O O O Hf O O Hf O O O Hf O O Hf O O O O O O Zr O Zr O Zr Zr O O O O O Ge Zr O O Ge O O O O Zr", "tags": "101011100100100101101010100100100100001110111010000001001110011101100010112121111111211222211212121111211221211222221111112121111111211112211111111111111111111111111111", "positions_angstrom": [[3.674, 1.284, 10.175], [4.858, 1.587, 7.832], [5.076, 6.98, 9.71], [4.294, 5.002, 6.91], [-0.037, 2.237, 11.772], [2.862, 1.126, 11.581], [3.351, 6.306, 12.147], [9.667, 4.363, 6.315], [8.791, 8.791, 8.458], [1.391, 1.708, 11.233], [9.619, 6.216, 7.978], [8.195, 3.984, 6.936], [4.278, 6.163, 10.842], [8.882, 0.385, 5.363], [7.023, 5.058, 6.579], [9.54, 2.921, 10.659], [2.601, 3.229, 6.099], [0.211, 9.275, 11.744], [6.857, 3.094, 10.716], [2.325, 1.642, 6.2], [2.657, 4.837, 12.362], [7.65, 1.052, 6.209], [2.256, 7.522, 12.034], [9.894, 7.629, 8.714], [2.719, 10.072, 12.012], [5.708, 5.776, 7.167], [1.197, 8.036, 6.439], [0.396, 5.294, 11.362], [0.794, 8.129, 8.036], [0.125, 5.529, 6.884], [5.977, 8.124, 10.458], [8.999, 10.402, 8.464], [2.305, 1.253, 7.803], [7.044, 7.608, 18.038], [0.942, 1.291, 5.457], [7.701, 0.554, 7.761], [5.988, 5.991, 8.755], [3.509, 1.893, 8.709], [6.084, 0.23, 11.073], [9.13, 6.563, 12.746], [8.347, 5.838, 13.971], [0.524, 9.231, 5.586], [6.415, 9.232, 11.593], [1.619, 8.956, 12.466], [9.032, 8.816, 15.9], [8.339, 3.732, 8.532], [1.074, 4.742, 12.723], [3.242, 3.494, 8.719], [4.696, 9.592, 7.275], [5.389, 7.23, 6.506], [7.774, 2.646, 6.156], [4.857, 0.524, 6.574], [4.173, 8.086, 7.183], [8.323, 5.255, 10.647], [3.883, 7.493, 8.677], [3.593, 0.827, 5.59], [8.22, 3.724, 10.135], [4.169, 0.464, 15.054], [9.528, 6.13, 11.25], [1.544, 5.079, 7.544], [6.196, 0.616, 5.676], [9.611, 0.997, 12.442], [1.939, 2.084, 14.853], [9.858, 7.372, 10.289], [0.556, 6.672, 5.818], [9.263, 0.25, 10.018], [8.167, 4.251, 13.827], [10.387, 0.167, 5.943], [2.803, 8.039, 6.322], [2.924, 4.26, 7.314], [9.361, 10.131, 11.522], [10.269, 0.291, 7.554], [4.361, 2.434, 21.33], [7.77, 0.595, 21.746], [5.368, 4.187, 22.758], [3.737, 7.671, 15.763], [1.094, 5.933, 23.735], [4.294, 5.937, 21.296], [7.046, 6.789, 14.172], [2.718, 7.808, 17.68], [8.575, 4.125, 19.896], [0.55, 5.548, 15.991], [10.096, 0.941, 15.67], [7.795, 7.716, 21.759], [8.779, 0.684, 23.513], [7.579, 0.565, 18.083], [7.051, 2.477, 20.123], [5.367, 0.686, 22.766], [7.565, 2.434, 23.86], [2.423, 7.685, 23.696], [6.256, 5.939, 22.14], [5.149, 0.96, 18.334], [2.621, 4.907, 15.979], [1.094, 9.43, 23.739], [3.287, 7.741, 21.836], [6.257, 2.435, 22.14], [0.848, 2.286, 19.984], [7.563, 5.928, 23.855], [6.756, 6.007, 20.133], [2.477, 4.143, 19.884], [3.674, 2.364, 16.824], [4.096, 9.224, 18.129], [8.781, 4.185, 23.5], [9.295, 9.211, 19.326], [6.587, 2.426, 18.092], [2.419, 0.682, 23.686], [9.842, 2.426, 22.797], [4.269, 6.579, 13.445], [6.257, 9.436, 22.143], [7.774, 4.243, 21.766], [1.823, 5.974, 21.836], [7.562, 9.43, 23.866], [9.841, 5.932, 22.799], [9.841, 9.43, 22.808], [5.366, 7.686, 22.767], [0.054, 4.18, 24.573], [3.395, 4.155, 21.866], [3.324, 0.63, 21.842], [6.116, 9.68, 18.143], [0.98, 5.76, 19.932], [5.902, 5.636, 18.323], [-0.011, 4.061, 20.607], [8.779, 7.685, 23.509], [8.203, 7.704, 19.776], [2.421, 4.186, 23.685], [9.479, 6.15, 19.604], [2.61, 0.998, 19.807], [1.974, 9.41, 21.936], [3.867, 1.862, 12.626], [2.147, 7.438, 19.604], [4.673, 9.113, 14.709], [4.347, 9.424, 21.247], [0.054, 0.685, 24.582], [8.678, 0.545, 19.884], [9.378, 2.397, 19.08], [6.162, 9.129, 16.02], [-0.296, 3.597, 15.874], [1.093, 2.431, 23.733], [0.052, 7.679, 24.58], [6.719, 9.344, 20.047], [3.165, 0.657, 17.99], [1.822, 9.862, 17.13], [7.52, 4.357, 18.178], [1.874, 2.438, 21.863], [1.422, 2.223, 17.801], [6.012, 5.89, 16.315], [9.087, 6.114, 15.454], [8.401, 2.468, 14.754], [0.981, 7.482, 16.55], [7.536, 7.55, 15.972], [7.19, 2.515, 16.172], [5.899, 1.926, 12.001], [0.388, 9.375, 15.763], [1.111, 5.167, 17.982], [0.357, 3.282, 12.948], [5.612, 9.046, 12.987], [7.075, 1.649, 13.489], [5.017, 3.825, 18.424], [0.73, 2.205, 16.136], [3.026, 4.124, 17.897], [1.411, 9.093, 14.065], [8.045, 9.26, 11.864], [3.699, 2.182, 15.019], [4.605, 3.61, 14.583], [-0.038, 0.747, 20.677], [3.901, 6.095, 18.0], [0.864, 5.604, 14.045], [4.376, 5.598, 15.164]]}, "run_times": ["melt and quench of 2 cells with the learned potential PET-MAD, 64 runs (168 atoms): 2,061 to 4,903 s each on 4 vCPUs (AMD EPYC, Intel Xeon).", "r²SCAN relaxation, 128 runs (168 atoms): 101 to 600 s each on 16 vCPUs (AMD EPYC, Intel Xeon).", "HSE06 single point, 4 runs (168 atoms): 434 to 776 s each on 16 vCPUs (AMD EPYC, Intel Xeon)."]}